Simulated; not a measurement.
{"formula": "Y3InO", "space_group": "P6_3/mmc", "property": "magnetic ground state among collinear orders", "method": {"name": "r²SCAN", "program": "dft", "known_error": "On metals with no moment on V to Ni or in an f shell in our tests, it told rightly whether a magnet has a net moment or is an antiferromagnet in 4 of 7, gave moments to 7 of 18 that have no magnetic order, and made weak magnets' moments several times too large. Its competing phases and elements may have used any of our builds. Put on one zero, their energies agreed within 0.13 meV per atom in nine of ten, but about one magnetic run in fifty ended in another state."}, "notes": ["The moments are spins alone, and a site's is that within a sphere whose radius is about 0.4 of its atom's shortest bond.", "r²SCAN can give a metal moments that are too large, or that the real one lacks, and can choose the wrong order."], "caution": "Some of these results are doubtful; see the notes after them.", "values": {"magnetic_order": "ferromagnetic", "kind_of_order_is_decided_in_this_method": false, "net_moment_μB_per_formula_unit": 1.48, "magnetisation_T": 0.15, "site_moments_μB": {"Y": 0.15, "In": -0.09}, "spin_polarisation_at_fermi_level_percent": -29, "list_of_orders": [{"order": "parallel spins", "energy_meV_per_magnetic_atom": 0}, {"order": "no moments", "energy_meV_per_magnetic_atom": 51}]}, "structure": {"cell": {"a": 6.789, "c": 5.614}, "sites": [["Y", "6h", 0.8338, 0.6676, 0.25], ["In", "2c", "1/3", "2/3", 0.25], ["O", "2a", 0, 0, 0]], "relaxed_in": "r²SCAN", "starting_structure": "a calculated one from the Alexandria database"}, "ground_state": {"method": "r²SCAN", "program": "dft", "energy_above_hull_meV_per_atom": 26}, "notes_on_the_results": {"notes": ["A rougher run with slight opposed spins ended close enough in energy to parallel spins that those may not be the lowest, so the kind of order isn't decided.", "By their coarse meshes of k-points, the list's energies can be several meV off.", "The polarisation is averaged over about 0.1 eV, and is negative since it favours the minority spin.", "Another structure of this formula, one built by analogy with a form of Pr₃InO, in space group Pm-3m, lies 11 meV per atom below the crystal.", "The pairs that O bridges at over 140° are Y–O–Y at 4.81 Å (180°).", "This is the lowest state found from ten collinear starts. The list's distances and energies, per Y, are from rougher runs with fewer k-points, on the structure relaxed from parallel spins. With the two compared states relaxed and with the full k-points, the best other state lies 50 meV per Y higher. One rougher run, whose opposed spins are slight within the atomic spheres, ended 7.3 meV per Y above parallel spins, and isn't counted among the other states. So parallel spins may lead by less or not at all."]}}